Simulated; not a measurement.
{"formula": "TiMoIr6", "space_group": "P4/mmm", "property": "optical response and colour of a metal", "method": {"name": "r²SCAN", "program": "dft", "known_error": "In our tests on 21 metals, its reflectance near 633 nm missed the measured one by 4 percentage points in the median, but by 19 to 28 in copper, TiN and AuAl₂, and in an earlier test by 38 in VN."}, "notes": ["The spectrum is that of independent particles, without local fields or spin–orbit coupling. The free electrons' damping isn't calculated, but taken as 0.1 eV. The transitions between bands are smeared by 0.1 eV, and their lifetimes, which would smooth peaks and dips, are left out.", "A reflectance is a flat surface's at normal incidence, and the colour is that of its mirror reflection in daylight. They and ε are means over polarisations. The film is free-standing and has that mean ε, and the sunlight is AM1.5G. The sphere is far smaller than the wavelength, and a value for a range is a mean over photon energy.", "The lowest plasmon is taken as the first energy at which ε₁ rises through zero with an ε₂ under 2, or under 5 if that zero is sharp."], "structure": {"cell": {"a": 5.453, "c": 3.859}, "sites": [["Ti", "1a", 0, 0, 0], ["Mo", "1c", 0.5, 0.5, 0], ["Ir", "2f", 0, 0.5, 0], ["Ir", "4k", 0.2522, 0.2522, 0.5]], "relaxed_in": "r²SCAN", "starting_structure": "a calculated one from the Alexandria database"}, "values": {"unscreened_plasma_energy_of_free_electrons_eV": 5.36, "least_unscreened_plasma_energy_over_polarisations_eV": 5.28, "polarisation_of_plasmon_and_onset": "none, as they are those of the mean ε", "lowest_plasmon_eV": null, "interband_onset_eV": null, "reflectance_percent": {"450 nm": 67, "550 nm": 66, "633 nm": 65, "650 nm": 65}, "permittivity_at_633_nm": {"ε1": 6.8, "ε2": 49}, "interband_ε2": {"0.5 eV": 21, "0.75 eV": 39, "1 eV": 46, "1.25 eV": 56, "1.5 eV": 50, "2 eV": 48, "3 eV": 37, "5 eV": 11}, "colour_CIELAB": {"L*": 85, "a*": 0, "b*": -1, "C*": 1}, "sunlight_absorbed_by_an_opaque_piece_percent": 34, "daylight_through_a_10_nm_film_percent": 8, "width_of_hyperbolic_range_eV": 0.0, "absorption_of_a_small_sphere_in_water_um2_per_um3": {"400 to 700 nm": 6.0, "700 to 1350 nm": 2.3}, "mean_interband_ε2_from_800_to_2500_nm": 45}, "ground_state": {"method": "r²SCAN", "program": "dft", "energy_above_hull_meV_per_atom": 0, "magnetic_order": "none"}, "notes_on_the_results": {"notes": ["The free electrons' plasma energy is 5.36 eV (5.4 across c and 5.3 along c). The mean ε₁ first rises through zero at 0.63 eV, but with an ε₂ of 38 that is too damped to count as a plasmon. The mean ε has no plasmon up to 24 eV.", "Up to 8 eV, the mean ε₂ of the transitions between bands has a local peak of 57 at 1.2 eV. It is already over 1 at 0.3 eV, the lowest energy that is looked at, so no onset is given.", "At 633 nm, depending on the polarisation, it reflects 64% across c and 67% along c, a contrast of 3 points.", "The absorption of a small sphere of it in water has no strong, clear peak between 0.5 and 5 eV, but rises to 37 μm² per μm³ by 5 eV. The sphere's plasmon needs ε₁ near −3.5 and a small ε₂.", "From 2.23 eV to 2.41 eV, ε₁ is negative for one polarisation and positive for another. But to count as hyperbolic it has to be larger in size than ε₂ in both, and no such range is 0.05 eV wide. Within that stretch it comes nearest at 2.31 eV, where ε is 3.1 + 47i across c and −3.6 + 49i along c."]}, "run_times": {"this_property": ["r²SCAN single point with independent-particle optics (8 atoms, 504 k-points, 252-point k-mesh for the optics, 142 bands, k·p interpolation between the k-points): 81 s on 4 vCPUs (Intel Xeon)."]}}